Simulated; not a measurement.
{"formula": "W7Mo", "space_group": "Im-3m", "property": "dilute substitutional solute", "of": {"solute": "Zn"}, "method": {"name": "r²SCAN supercell, relaxed in a fixed cell and corrected for its strain", "program": "dft", "known_error": "In pure non-magnetic metals, plain r²SCAN missed 22 measured heats of solution by 0.13 eV on average and up to 0.5, 32 changes of volume by 0.6 Å³ and up to 3.8, with transition metals' the worst, and 18 bindings with a vacancy by 0.07 eV and up to 0.2, and all three heats at saturation were 0.3 to 0.7 eV too high; no compound was checked."}, "notes": ["One atom of Zn took the place of one of W or Mo in a supercell of 64 atoms that repeats every 11.0 Å, and the atoms were relaxed in the fixed cell. Each of three unlike sites was calculated.", "No site between the atoms was calculated. Each relaxation kept its starting symmetry, so a lower form with less would have been missed. Zero-point motion and the entropy of vibrations are left out.", "An element's sites are numbered in the order in which the structure lists them.", "The values leave out spin–orbit coupling."], "structure": {"cell": {"a": 6.336}, "sites": [["W", "6b", 0, 0.5, 0.5], ["W", "8c", 0.25, 0.25, 0.25], ["Mo", "2a", 0, 0, 0]], "relaxed_in": "r²SCAN", "starting_structure": "an ordered model of a disordered alloy, made by putting other elements into a structure from the Materials Project or the Crystallography Open Database and relaxing it with the learned potential PET-OMat"}, "values": {"replaces": "W", "site": ["W", "8c", 0.25, 0.25, 0.25], "heat_of_solution_from_its_element_eV": 0.98, "chemical_potential_of_the_replaced_atom_for_that_heat_from_its_element_eV": 0.0, "heat_of_solution_at_saturation_eV": 1.08, "change_of_volume_Å3_per_solute_atom": -1.8, "strongest_binding_with_a_neighbouring_vacancy_eV": 0.15, "that_vacancy_is_of": "W"}, "ground_state": {"method": "r²SCAN", "program": "dft", "energy_above_hull_meV_per_atom": 8, "magnetic_order": "none"}, "notes_on_the_results": {"notes": ["Its heat of solution on W2 is 0.98 eV, counted from hcp Zn (space group P6_3/mmc). That is for the growth of the host that favours the solute most, with a chemical potential, counted from the element at 0 K, of 0.00 eV for W, in equilibrium with solid WMo from OQMD. It would be 1.08 eV on Mo and 1.08 eV on W1, in the growth that favours each. At saturation the heat on W2 is 1.08 eV, with chemical potentials, counted from the elements at 0 K, of −0.10 eV for Zn and 0.00 eV for W, in equilibrium with elemental W and solid MoZn₃ from OQMD. That heat depends on how stable solid MoZn₃ really is, for which only a predicted structure was used. The higher that is, the less dissolves.", "Relaxing moves the nearest atoms: 12 W by 0.01 Å inwards on average; 2 Mo by 0.02 Å outwards on average. By the cell's stress and the host's bulk modulus, each atom of Zn would shrink the crystal by 1.8 Å³, or 11% of a mean atom's volume. No moment was put on the solute.", "Its binding energy with a vacancy of W1 at 2.74 Å is 0.15 eV, so they attract. There the Zn, which is on W2, moves 0.16 Å towards the empty site. With other neighbours it is 0.09 eV for Mo at 2.74 Å and −0.29 eV for W2 at 3.17 Å. Each is counted from the solute and the vacancy in cells of their own, with every cell corrected for its strain. A lone vacancy takes 3.47 eV on Mo, 3.48 eV on W2 and 3.54 eV on W1, in the growth for which the heat of solution is given.", "The remaining notes are on the crystal's structure and ground state.", "The crystal lies 8 meV per atom above another structure of this formula, one from Alexandria in space group R-3m."]}, "run_times": {"this_property": ["Choice of a supercell: 2 s on 16 vCPUs (AMD EPYC).", "r²SCAN single point, 3 runs (8 atoms, 12×12×12 k-mesh): 11 to 25 s each on 4 vCPUs, summing to 48 s.", "r²SCAN single point, 18 runs: from 42 s (63 atoms, 3×3×3 k-mesh, spin-polarised) to 6.3 min (63 atoms, 6×6×6 k-mesh) on 16 vCPUs (AMD EPYC), summing to 39 min.", "r²SCAN relaxation in a fixed cell, 18 runs (3×3×3 k-mesh): from 25 s (64 atoms, 4 steps) to 2.6 min (63 atoms, 5 steps) on 16 vCPUs (AMD EPYC), summing to 18 min.", "Together these used 15 vCPU-hours.", "Its runs, timed or not, include those on the perfect crystal, but not any shared ones behind its elements' energies and its competing phases."]}}